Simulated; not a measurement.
{"formula": "BaPd2Al", "space_group": "R-3m", "property": "electric field gradients and quadrupole couplings", "method": {"name": "r²SCAN", "program": "our DFT code", "known_error": "In our tests on 74 crystals, 83 quadrupole couplings of various elements lay typically 10% from the measured ones, and within 25% four times in five, though small ones can be far off."}, "notes": ["The gradients are for atoms at rest. Vzz is the tensor's principal value of largest size. A coupling is the size of eQVzz/h, for the isotope's tabulated quadrupole moment Q (Stone, IAEA, INDC(NDS)-0833, 2021).", "The gradient at Pd is what is left of large parts that cancel. In our repeats of gradients over 0.3 × 10²¹ V/m² that passed our other checks, our DFT code's and VASP's sizes differed by over a quarter at 3 of 36 sites of Pd and 12 of 55 of Pt."], "caution": "Some of these results are doubtful; see the notes after them.", "structure": {"cell": {"a": 4.387, "c": 17.127}, "sites": [["Ba", "3a", 0, 0, 0], ["Pd", "6c", 0, 0, 0.1976], ["Al", "3b", 0, 0, 0.5]], "relaxed_in": "r²SCAN", "starting_structure": "a calculated one from the Alexandria database"}, "values": {"sites": {"Ba": {"Vzz_1e21_V_per_m2": -17.0, "asymmetry": 0.0, "isotope": "137Ba", "quadrupole_coupling_size_MHz": 96.8, "highest_NQR_line_MHz": 48.4}, "Pd": {"Vzz_1e21_V_per_m2": 7.13, "asymmetry": 0.0, "isotope": "105Pd", "quadrupole_coupling_size_MHz": 114, "highest_NQR_line_MHz": 34.2}, "Al": {"Vzz_1e21_V_per_m2": 3.3, "asymmetry": 0.0, "Vzz_axis": "along c", "isotope": "27Al", "quadrupole_coupling_size_MHz": 11.7, "highest_NQR_line_MHz": 3.51}}}, "ground_state": {"method": "r²SCAN", "program": "our DFT code", "energy_above_hull_meV_per_atom": 20, "magnetic_order": "none"}, "notes_on_the_results": {"notes": ["By Löwdin's projections, Al's p orbital along the axis of Vzz holds 0.65 electrons, and the two across it 0.75 each on average. These counts move charge from anions to cations, so they compare only between sites with like neighbours, and to about 0.03 electron. In our tests an imbalance of under 0.2 electron followed the gradient poorly.", "At Ba and Pd, a coarser mesh of k-points may change the gradient by up to a quarter, or by 0.04 × 10²¹ V/m² where it is small.", "The remaining notes are on the crystal's structure and ground state.", "The crystal lies 20 meV per atom above another structure of this formula, one from OQMD in space group Pmmn."]}, "run_times": {"this_property": ["Our DFT code, r²SCAN single point with electric field gradients, 2 runs (4 atoms): 8 s (5,324 k-points) and 20 s (12,800 k-points) on 16 vCPUs (AMD EPYC).", "Our DFT code, r²SCAN single point (4 atoms, 2,560 k-points): 24 s on 4 vCPUs (Intel Xeon).", "Together these used 9.1 vCPU-minutes."]}}